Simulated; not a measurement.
{"formula": "ScZnGe", "space_group": "P6_3/mmc", "property": "electron–phonon coupling and superconductivity", "method": {"name": "Harmonic phonons and their coupling to the electrons by linear response in r²SCAN, without spin–orbit coupling, and then the isotropic Eliashberg equations, with an assumed μ* of 0.13, the conventional value (arXiv:cond-mat/9604124), which we take at the phonons' root mean square energy", "program": "dft", "known_error": "In our tests on 39 superconductors it gave 0.3 to 5.5 times the measured transition temperature, and typically 1.3 times, on 20 its λ was typically 1.5 times the value inferred from experiment, and a few metals that hardly superconduct, or don't, got transitions of up to 12 K."}, "notes": ["The mesh of phonons stands for a supercell 12 Å wide. The electrons' smearing of 0.4 eV, with which the phonons were calculated, can hide a weak charge-density wave. For the sums over the Fermi surface, the phonons and their coupling were interpolated onto a much denser mesh.", "A transition temperature of zero means that none was found down to 0.1 K."], "caution": "Some of these results are doubtful; see the notes after them.", "values": {"electron_phonon_coupling_lambda": 0.17, "lambda_by_the_element_that_moves": {"Sc": 0.06, "Zn": 0.05, "Ge": 0.06}, "three_lowest_branches_share_of_lambda_percent": 12, "most_strongly_coupled_share_of_the_zone_that_gives_half_of_lambda_percent": 36, "superconducting_temperature_K": 0.0, "superconducting_temperature_at_other_mu_star_K": {"0.10": 0, "0.16": 0}, "superconducting_temperature_anisotropic_K": 0.0, "sommerfeld_coefficient_with_phonon_enhancement_mJ_per_K2_per_mol_of_formula_units": 1.4, "states_of_both_spins_at_fermi_level_per_eV_per_atom": 0.17, "plasma_energy_eV": 2.5, "root_mean_square_fermi_speed_1e6_m_per_s": 0.5, "coupling_weighted_logarithmic_mean_phonon_energy_meV": 18, "coupling_weighted_root_mean_square_phonon_energy_meV": 21, "lambda_times_mean_square_phonon_energy_meV2": 72, "phonon_energy_below_which_half_of_lambda_lies_meV": 19, "highest_phonon_energy_meV": 34}, "structure": {"cell": {"a": 4.103, "c": 14.551}, "sites": [["Sc", "2a", 0, 0, 0], ["Sc", "2b", 0, 0, 0.25], ["Zn", "4f", "1/3", "2/3", 0.1531], ["Ge", "4f", "1/3", "2/3", 0.6108]], "relaxed_in": "r²SCAN", "starting_structure": "a calculated one, made by putting other elements into a structure from the Materials Project or the Crystallography Open Database and relaxing it with the learned potential PET-OMat"}, "ground_state": {"method": "r²SCAN", "program": "dft", "energy_above_hull_meV_per_atom": 0, "magnetic_order": "none"}, "notes_on_the_results": {"notes": ["With an eighth of the points on the mesh for the Fermi surface, λ comes out 1% lower. The full mesh's density of states is within 3% of the converged one. The phonons' own mesh wasn't refined. The phonons were calculated directly at none of the wavevectors that would double the primitive cell, so an instability there could be missed."]}, "run_times": {"this_property": ["r²SCAN single point, 2 runs (12 atoms): 10 s (72 k-points) and 27 s (576 k-points) on 4 vCPUs (Intel Xeon).", "r²SCAN relaxation (12 atoms, 243 k-points, 2 steps): 5 s on 16 vCPUs (Intel Xeon).", "r²SCAN DFPT electron–phonon coupling with its ground state, Boltzmann resistivity and Eliashberg equations (12 atoms, 243 k-points, 9-point q-mesh, 4,608-point fine k- and q-mesh): 34 min on 60 vCPUs (Intel Xeon).", "Together these used 34 vCPU-hours."]}}